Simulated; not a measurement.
{"formula": "Y3ScO6", "space_group": "R-3", "property": "Seebeck coefficient against doping and temperature", "of": {"carriers": "electrons"}, "method": {"name": "Boltzmann equation at a constant relaxation time, on HSE06's bands with spin–orbit coupling, as our own script fitted them to its levels and r²SCAN's", "program": "The DFT code and BoltzTraP2 26.3.1", "known_error": "In our only tests with gaps over 1 eV in r²SCAN, on three oxides and TiCoSb, whose gaps reach 2.2 eV, it fell short of all 14 measured coefficients, typically by a third."}, "notes": ["BoltzTraP2 interpolated the bands from 80 k-points that symmetry leaves distinct, and misses further points near the edges by about 3 meV.", "Each mass is that of one parabolic band with as many electrons and the same conductivity or Seebeck coefficient.", "The values without an axis are for grains of all orientations side by side.", "While one sign of carrier conducts, the coefficient depends on how the relaxation time changes with energy, and not on its length. The second set of values has scattering in proportion to the density of states, which in doped crystals missed measurements by more, nearly always falling short, and sometimes had the wrong sign.", "Doping only moves the Fermi level in the static crystal's bands, which is crude at 10²¹ per cm³. Phonon drag and polarons are left out, and whether the crystal can be so doped or so heated isn't calculated.", "The remaining notes are on the crystal's structure and ground state.", "The gap in r²SCAN is typically 20 to 30% too narrow, by our tests."], "values": {"net_doping_per_cm3": [1e+18, 1e+19, 1e+20, 1e+21], "seebeck_coefficient_microvolt_per_K": {"300 K": [-406, -215, -79, -46], "600 K": [-506, -311, -140, -80], "900 K": [-587, -391, -212, -115]}, "seebeck_coefficient_with_scattering_by_density_of_states_microvolt_per_K": {"300 K": [-354, -166, -56, 99], "600 K": [-449, -255, -90, 71], "900 K": [-514, -318, -135, 25]}, "seebeck_coefficient_by_axis_microvolt_per_K": {"a": {"300 K": [-405, -215, -78, -47], "600 K": [-505, -310, -139, -82], "900 K": [-587, -391, -213, -118]}, "c": {"300 K": [-406, -216, -80, -45], "600 K": [-508, -313, -141, -76], "900 K": [-588, -392, -212, -111]}}, "conductivity_over_relaxation_time_1e18_per_ohm_m_s": {"300 K": [0.053, 0.52, 4.9, 20], "600 K": [0.049, 0.48, 4.4, 19], "900 K": [0.036, 0.36, 3.2, 16]}, "conductivity_over_relaxation_time_by_axis_1e18_per_ohm_m_s": {"a": {"300 K": [0.05, 0.5, 4.6, 19], "600 K": [0.046, 0.45, 4.1, 17], "900 K": [0.034, 0.34, 3.0, 15]}, "c": {"300 K": [0.058, 0.58, 5.5, 24], "600 K": [0.054, 0.54, 5.0, 21], "900 K": [0.041, 0.4, 3.6, 18]}}, "fermi_level_above_the_conduction_band_bottom_eV": {"300 K": [-0.06, 0.01, 0.14, 0.38], "600 K": [-0.17, -0.05, 0.11, 0.34], "900 K": [-0.33, -0.15, 0.05, 0.29]}, "conductivity_mass_in_electron_masses": {"300 K": [0.53, 0.54, 0.57, 1.4], "600 K": [0.58, 0.59, 0.64, 1.5], "900 K": [0.77, 0.78, 0.88, 1.8]}, "seebeck_mass_in_electron_masses": {"300 K": [0.51, 0.51, 0.59, 1.5], "600 K": [0.55, 0.56, 0.59, 1.4], "900 K": [0.69, 0.7, 0.77, 1.4]}, "highest_power_factor_over_relaxation_time_1e10_W_per_m_K2_s": {"300 K": 4.3, "600 K": 12, "900 K": 21}, "doping_at_that_power_factor_per_cm3": {"300 K": 1e+21, "600 K": 1e+21, "900 K": 1e+21}, "seebeck_coefficient_at_that_power_factor_microvolt_per_K": {"300 K": -46, "600 K": -80, "900 K": -115}, "with_a_coefficient_of_at_least_100_microvolt_per_K": {"highest_power_factor_over_relaxation_time_1e10_W_per_m_K2_s": {"300 K": 3.1, "600 K": 8.6}, "doping_at_that_power_factor_per_cm3": {"300 K": 6e+19, "600 K": 1e+20}, "seebeck_coefficient_at_that_power_factor_microvolt_per_K": {"300 K": -102, "600 K": -137}}, "gap_of_these_bands_eV": 6.2}, "structure": {"cell": {"a": 9.444, "c": 10.956}, "sites": [["Y", "18f", 0.0412, 0.267, 0.2058], ["Sc", "3a", 0, 0, 0], ["Sc", "3b", 0, 0, 0.5], ["O", "18f", 0.0277, 0.1856, 0.8797], ["O", "18f", 0.0274, 0.2092, 0.4033]], "relaxed_in": "r²SCAN", "starting_structure": "a calculated one from the Materials Cloud three-dimensional crystals database, as copied in the data set Massive Atomic Diversity"}, "ground_state": {"method": "r²SCAN", "program": "dft", "energy_above_hull_meV_per_atom": 0, "magnetic_order": "none"}, "notes_on_the_results": {"notes": ["The bands are r²SCAN's, corrected by a fit to HSE06's own levels at 36 k-points. Near the edges the fit misses a point that is left out of it by about 4 meV, on average.", "The bands have a gap of 6.20 eV, against a gap of 5.18 eV in r²SCAN with spin–orbit coupling.", "Within 0.3 eV of their bottom, the conduction bands have minima at Γ (one valley).", "The highest power factor is sought among the dopings of 10¹⁷ to 10²¹ per cm³ that give the coefficient the carriers' own sign, and leave the Fermi level within 0.5 eV of the gap. At 300, 600 and 900 K it is still rising at one of those limits. At 300 and 600 K its coefficient is under 100 μV/K in size, so the carriers' own conduction of heat would leave a poor thermoelectric."]}, "run_times": {"this_property": ["r²SCAN+SOC single point with band energies, 6 runs (20 atoms, 54 k-points): from 20 s (bands at 6 k-points) to 2.2 min (bands at 35 k-points) on 16 vCPUs (AMD EPYC), summing to 6.1 min.", "Gaussian-process model of a hybrid's correction to the bands, 3 runs: 1 to 2 s each on 4 vCPUs (Intel Xeon), summing to 4 s.", "HSE06+SOC single point with band energies, 4 runs (20 atoms, 3×3×3 k-mesh, light settings): from 2.8 min (bands at 6 k-points) to 14 min (bands at 9 k-points) on 32 vCPUs, summing to 29 min.", "BoltzTraP2, band interpolation and Boltzmann transport (20 atoms, 21 bands, 80 irreducible k-points): 5 s on 4 vCPUs (Intel Xeon).", "BoltzTraP2, band interpolation and search for valleys (20 atoms, 21 bands, 80 irreducible k-points): 2 s on 4 vCPUs (Intel Xeon).", "Together these used 17 vCPU-hours."]}}